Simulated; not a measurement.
{"formula": "Cu2HgGeTeSe3", "space_group": "Cm", "property": "plasma frequency and Fermi velocity", "method": {"name": "r²SCAN+rVV10", "program": "The DFT code and BoltzTraP2 26.3.1", "known_error": "In our tests on 28 metals, its plasma frequencies missed the measured ones by 13% in the median and were mostly too high, most of all in the magnets Fe and FeSn, at 1.7 and 2.6 times the measured."}, "notes": ["The remaining notes are on the crystal's structure and ground state.", "r²SCAN+rVV10 puts Cu's and Ag's filled d levels too high, so such a compound's gap is typically 0.6 to 1.1 eV too narrow, and can close."], "caution": "Some of these results are doubtful; see the notes after them.", "structure": {"cell": {"a": 8.31, "b": 8.282, "c": 6.941, "beta": 126.05}, "sites": [["Cu", "4b", 0, 0.236, 0], ["Hg", "2a", 0.49, 0, 0.483], ["Ge", "2a", 0.9752, 0, 0.4796], ["Te", "2a", 0.3611, 0, 0.7716], ["Se", "2a", 0.8885, 0, 0.7549], ["Se", "4b", 0.3536, 0.2706, 0.2137]], "relaxed_in": "r²SCAN+rVV10", "starting_structure": "a calculated one from the Open Quantum Materials Database"}, "values": {"plasma_frequency_eV": null, "rms_fermi_velocity_1e5_m_per_s": null, "resistivity_times_mean_free_path_1e-16_ohm_m2": null}, "ground_state": {"method": "r²SCAN+rVV10", "program": "dft", "energy_above_hull_meV_per_atom": 25, "magnetic_order": "none"}, "notes_on_the_results": {"notes": ["BoltzTraP2 interpolated the bands from 849 irreducible k-points. The sums over the Fermi surface are at 300 K, without spin–orbit coupling. The plasma frequency is Drude's, unscreened. All electrons are taken to have one mean free path λ, which isn't calculated. Correlations that make electrons heavier are left out. The figures below failed a check, so they are only a guide, and aren't given as values.", "The plasma frequency is 0.26 eV along b, 0.25 at 6° from a and 0.23 at 6° from the normal to the ab plane, with a root mean square of 0.24. The root-mean-square velocity is 2.68 × 10⁵ m/s.", "The resistivity times λ is 2300 × 10⁻¹⁶ Ω m² along b, 2700 at 15° from the normal to the bc plane and 3000 at 15° from c, with a harmonic mean of 2600. A product of over 999 isn't given as a value, since it is only rough, and the k-mesh's noise can make it far too low.", "With under 0.02 states per eV and atom at the Fermi level the sums are unsure, since the k-meshes may miss or misjudge such small pockets of carriers. The valence and conduction bands overlap by next to nothing, if at all, so the number of carriers depends strongly on the temperature."]}, "run_times": {"this_property": ["r²SCAN+rVV10 single point with band energies, 5 runs (8 atoms, 245 k-points): from 22 s (bands at 129 k-points) to 53 s (bands at 849 k-points) on 16 vCPUs (AMD EPYC), summing to 2.6 min.", "BoltzTraP2, band interpolation and Boltzmann transport, 3 runs (8 atoms, 4 bands): from 3 s (129 irreducible k-points) to 6 s (849 irreducible k-points) on 4 vCPUs (AMD EPYC), summing to 12 s.", "Together these used 42 vCPU-minutes."]}}